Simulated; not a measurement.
{"formula": "LuAlO3", "space_group": "Cmcm", "property": "relaxed structure and formation energy", "method": {"name": "r²SCAN", "program": "dft", "known_error": "On oxides and halides in our tests, it missed measured formation enthalpies by 0.07 eV per atom and volumes by 1% on average. Its competing phases and elements may have used any of our builds. Put on one zero, their energies agreed within 0.13 meV per atom in nine of ten, but about one magnetic run in fifty ended in another state."}, "notes": ["DFT took every step of the relaxation. No distortion of lower symmetry was looked for, except any that an order of spins or orbitals brings, so the crystal may be unstable against one.", "The hull is built from a list of measured and predicted phases of these elements, in the same method. Most of those were relaxed by a learned potential and then loosely by DFT, which in a few left the potential's cell as it was.", "A label such as Lu1 counts that element's sites, in the structure's order.", "The formation energy is relative to hcp Lu (ferromagnetic in r²SCAN, unlike the real metal; the moments lower that metal by about 25 meV per Lu atom), fcc Al and O₂ molecules.", "The gap in r²SCAN is typically 20 to 30% too narrow, by our tests."], "caution": "Some of these results are doubtful; see the notes after them.", "values": {"formation_energy_eV_per_atom": -3.505, "energy_above_hull_meV_per_atom": 112, "cohesive_energy_eV_per_atom": 6.79, "band_gap_eV": 4.13, "gap_is_direct": true, "least_direct_gap_eV": 4.13, "density_g_per_cm3": 6.87, "volume_Å3_per_atom": 12.08, "magnetic_order": "none", "dimensions_of_bonding": 3, "is_polar": false, "nearest_neighbours_Å": {"Al–O": 1.74, "Lu–O": 2.19}, "neighbours": {"Lu1 and Lu2": "8 O at 2.19 to 2.61 Å [distorted LuO₈ cube]", "Al1 and Al2": "4 O at 1.74 to 1.78 Å [AlO₄, with angles of 97 to 154°]", "O1 and O3": "2 Al at 1.77 to 1.78 Å (120 to 123° apart) and 2 Lu at 2.60 to 2.61 Å", "O2 and O4": "1 Al at 1.74 to 1.77 Å and 3 Lu at 2.19 to 2.37 Å"}, "shortest_distances_of_other_pairs_Å": {"Al–Al": 3.09, "Lu–Al": 3.25, "Lu–Lu": 3.66}, "lowest_mixture_of_other_formulas": [{"formula": "Lu3Al5O12", "space_group": "Ia-3d", "share_of_atoms": 0.8, "formation_energy_eV_per_atom": -3.556, "structure_is_from": "the Materials Project"}, {"formula": "Lu2O3", "space_group": "Ia-3", "share_of_atoms": 0.2, "formation_energy_eV_per_atom": -3.86, "structure_is_from": "the Materials Project"}], "energy_above_that_mixture_meV_per_atom": 112, "lower_form_from_a_second_start": {"space_group": "P6_3/mmc", "cell": {"a": 3.369, "c": 11.483}, "sites": [["Lu", "2a", 0, 0, 0], ["Al", "2c", "1/3", "2/3", 0.25], ["O", "2b", 0, 0, 0.25], ["O", "4f", "1/3", "2/3", 0.0913]]}}, "measured": ["Measured on LuAlO3 (perovskite, Pnma): density 8.34 g/cm³ (single crystal).", "Measured on LuAlO3 (perovskite, Pnma): density 8.3 g/cm³ (single crystal, Ce-activated)."], "structure": {"cell": {"a": 11.059, "b": 6.355, "c": 10.317}, "sites": [["Lu", "4a", 0, 0, 0], ["Lu", "8e", 0.3323, 0, 0], ["Al", "4c", 0, 0.3804, 0.25], ["Al", "8g", 0.1397, 0.8063, 0.25], ["O", "4c", 0, 0.9461, 0.25], ["O", "8f", 0, 0.3169, 0.0831], ["O", "8g", 0.1361, 0.5272, 0.25], ["O", "16h", 0.1758, 0.1574, 0.5875]], "relaxed_in": "r²SCAN", "before_relaxation": {"source": "a calculated one from the Materials Project", "space_group": "Cmcm", "cell": {"a": 11.237, "b": 6.459, "c": 10.246}, "sites": [["Lu", "4a", 0, 0, 0], ["Lu", "8e", 0.3314, 0, 0], ["Al", "4c", 0, 0.3817, 0.25], ["Al", "8g", 0.139, 0.8047, 0.25], ["O", "4c", 0, 0.942, 0.25], ["O", "8f", 0, 0.3145, 0.081], ["O", "8g", 0.1349, 0.5277, 0.25], ["O", "16h", 0.1771, 0.1565, 0.586]]}}, "notes_on_the_results": {"notes": ["Through its 8 O, each Lu shares edges with 6 Lu and 4 Al, and corners with 2 Lu and 2 Al. Through its 4 O, each Al shares edges with 4 Lu, and corners with 2 Lu and 2 Al (Al–O–Al 120 to 123°).", "Started from a learned potential's guess instead, DFT relaxes the crystal into another form, with space group P6_3/mmc and 11.29 Å³ per atom, which is 29 meV per atom lower.", "Neighbours in that form: Lu has 6 O at 2.21 Å [LuO₆ octahedron, angles 81 to 99°; 2 more O at 2.87 Å]. Al has 5 O (2 at 1.82 and 3 at 1.95 Å) [AlO₅ trigonal bipyramid]. O1 has 3 Al at 1.95 Å. O2 has 1 Al at 1.82 Å and 3 Lu at 2.21 Å. The shortest Lu–Lu distance is 3.37 Å, Al–Al 3.37 Å and Lu–Al 3.47 Å.", "The other values and the later notes are of the crystal, and not of that form.", "Another structure of this formula, one from the Materials Project in space group Pnma, lies 104 meV per atom below the crystal. That structure has a formation energy of −3.609 eV per atom and 9.9 Å³ per atom, and is listed with 20 atoms in its primitive cell. On its own mesh of k-points, that structure's gap is 6.8 eV in r²SCAN.", "No moments survive from a start with parallel spins.", "The band gap is direct, at Γ."]}, "run_times": {"relaxation_and_ground_state": ["The learned potential PET-MAD, first guess at the structure, which DFT may not use (30 atoms): 12 s on 4 vCPUs (Intel Xeon).", "r²SCAN single point, 2 runs (30 atoms, spin-polarised): 34 s (24 k-points) and 40 s (32 k-points) on 4 vCPUs (Intel Xeon).", "r²SCAN single point, 2 runs (30 atoms): 8 s (196 k-points) and 10 s (108 k-points) on 16 vCPUs (AMD EPYC).", "r²SCAN relaxation, 3 runs (30 atoms): from 6 s (18 k-points, 5 steps) to 9 s (32 k-points, 8 steps) on 16 vCPUs (AMD EPYC), summing to 22 s.", "r²SCAN single point with band energies (30 atoms, 24 k-points, bands at 56 k-points): 14 s on 16 vCPUs (AMD EPYC).", "r²SCAN single point with band energies (30 atoms, 24 k-points, bands at 4 k-points): 17 s on 4 vCPUs (Intel Xeon).", "Together these used 21 vCPU-minutes."]}}